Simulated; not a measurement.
{"formula": "ScPtAu2", "space_group": "P4mm", "property": "Mössbauer parameters", "of": {"nucleus": "197Au"}, "method": {"name": "r²SCAN", "program": "dft", "known_error": "Those of linear gold(I) were 11 to 38% too small, and those of square-planar gold(III) up to 1.9 mm/s off, most of all where the measured one is near zero."}, "notes": ["Spin–orbit coupling is left out, which can move the gradients at and beside Pt and Au. In our tests it moved some heavy elements' by next to nothing, and Bi's in Bi₂Se₃ by over half.", "The line was fitted to shifts from −1.47 to +2.45 mm/s, so one outside that range may be further off."], "values": {"sites": {"Au1": {"isomer_shift_mm_per_s": null, "quadrupole_splitting_mm_per_s": 2.35, "Vzz_1e21_V_per_m2": 22.1, "asymmetry": 0, "Vzz_axis": "along c (towards a neighbouring Sc)"}, "Au2": {"isomer_shift_mm_per_s": null, "quadrupole_splitting_mm_per_s": -2.36, "Vzz_1e21_V_per_m2": -22.2, "asymmetry": 0, "Vzz_axis": "along c (towards a neighbouring Pt)"}}}, "structure": {"cell": {"a": 3.527, "c": 5.649}, "sites": [["Sc", "1a", 0, 0, 0], ["Pt", "1b", 0.5, 0.5, 0.2281], ["Au", "1a", 0, 0, 0.4886], ["Au", "1b", 0.5, 0.5, 0.7304]], "relaxed_in": "r²SCAN", "starting_structure": "a calculated one from the Alexandria database"}, "ground_state": {"method": "r²SCAN", "program": "dft", "energy_above_hull_meV_per_atom": 68, "magnetic_order": "none"}, "notes_on_the_results": {"notes": ["The parameters are for atoms at rest. Velocities are for the γ ray of 77.3 keV. The splitting has the sign of eQVzz, for the ground level's tabulated quadrupole moment Q of +547 mb (Stone, IAEA, INDC(NDS)-0833, 2021). A site's number counts its element's sites in the structure's order.", "At Au1 the isomer shift comes out as +1.96 mm/s.", "At Au2 the isomer shift comes out as +3.19 mm/s.", "By Löwdin's projections in the DFT code, Au1's d orbitals hold 9.72 electrons, and dxy + dx²−y² − (dxz + dyz)/2 − dz² is +0.07, with z along the axis of Vzz; Au2's d orbitals hold 9.65 electrons, and dxy + dx²−y² − (dxz + dyz)/2 − dz² is +0.05, with z along the axis of Vzz. These counts move charge from anions to cations, so they compare only between sites with like neighbours, and to about 0.03 electron. A positive imbalance makes Vzz more positive, but uneven p orbitals, which aren't counted, often outweigh it.", "The isomer shift is against a source in Pt, from the density at the nucleus by a straight line that is fitted to the measured shifts of 12 sites. It misses those by nearly a fifth of their range, so the shift isn't given as a value."]}, "run_times": {"this_property": ["r²SCAN single point with electric field gradients (4 atoms, 14,336 k-points): 76 s on 4 vCPUs (Intel Xeon).", "r²SCAN single point with electric field gradients on a coarser k-mesh as a check (4 atoms, 5,776 k-points): 35 s on 4 vCPUs (Intel Xeon).", "r²SCAN single point (4 atoms, 3,042 k-points): 31 s on 4 vCPUs (Intel Xeon).", "Together these used 9.5 vCPU-minutes."]}}